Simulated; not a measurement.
{"formula": "V6RhGe", "space_group": "Pm-3", "property": "relaxed structure and formation energy", "method": {"name": "r²SCAN", "program": "dft", "known_error": "On alloys and other crystals with few anions or none in our tests, it missed measured formation enthalpies by 0.05 eV per atom and volumes by 1.5% on average. Its competing phases and elements may have used any of our builds. Put on one zero, their energies agreed within 0.13 meV per atom in nine of ten, but about one magnetic run in fifty ended in another state."}, "notes": ["A learned potential took the relaxation's first steps, and DFT finished it. No distortion of lower symmetry was looked for, except any that an order of spins or orbitals brings, so the crystal may be unstable against one.", "The hull is built from a list of measured and predicted phases of these elements, in the same method. Most of those were relaxed by a learned potential and then loosely by DFT, which in a few left the potential's cell as it was.", "In our tests the cohesive energies of 22 transition metals missed by 0.4 eV per atom on average, and a compound carries its elements' errors in proportion.", "The states at the Fermi level are averaged over about 0.1 eV.", "The formation energy is relative to bcc V, fcc Rh and diamond Ge.", "Our list of phases has no other structure of this formula, so none was compared."], "values": {"formation_energy_eV_per_atom": -0.348, "energy_above_hull_meV_per_atom": 27, "cohesive_energy_eV_per_atom": 5.02, "band_gap_eV": 0.0, "states_at_fermi_level_per_eV_per_atom": 1.1, "unenhanced_sommerfeld_coefficient_mJ_per_K2_per_mol_of_atoms": 2.6, "density_g_per_cm3": 7.49, "volume_Å3_per_atom": 13.33, "magnetic_order": "none", "dimensions_of_bonding": 3, "is_polar": false, "nearest_neighbours_Å": {"V–V": 2.35, "V–Rh": 2.65, "V–Ge": 2.66}, "neighbours": {"V": "10 V (1 at 2.35, 1 at 2.39 and 8 at 2.90 Å), 2 Rh at 2.65 Å and 2 Ge at 2.66 Å", "Rh": "12 V at 2.65 Å [icosahedron]", "Ge": "12 V at 2.66 Å [icosahedron]"}, "lowest_mixture_of_other_formulas": [{"formula": "V3Rh", "space_group": "Pm-3n", "share_of_atoms": 0.5, "formation_energy_eV_per_atom": -0.365, "structure_is_from": "the Materials Project"}, {"formula": "V3Ge", "space_group": "Pm-3n", "share_of_atoms": 0.5, "formation_energy_eV_per_atom": -0.384, "structure_is_from": "the Materials Project"}], "energy_above_that_mixture_meV_per_atom": 27}, "structure": {"cell": {"a": 4.742}, "sites": [["V", "6f", 0.248, 0, 0.5], ["Rh", "1a", 0, 0, 0], ["Ge", "1b", 0.5, 0.5, 0.5]], "relaxed_in": "r²SCAN", "before_relaxation": {"source": "a calculated one, made by putting other elements into a structure from the Materials Project or the Crystallography Open Database and relaxing it with the learned potential PET-OMat", "space_group": "Pm-3", "cell": {"a": 4.768}, "sites": [["V", "6f", 0.2493, 0, 0.5], ["Rh", "1a", 0, 0, 0], ["Ge", "1b", 0.5, 0.5, 0.5]]}}, "notes_on_the_results": {"notes": ["The relaxed crystal is itself among the listed phases, one from OQMD.", "No lower state came from starting with parallel or opposed spins."]}, "run_times": {"relaxation_and_ground_state": ["The learned potential PET-OMat, first guess at the structure, which DFT may not use (8 atoms): 9 s on 4 vCPUs (AMD EPYC).", "r²SCAN single point, 8 runs (8 atoms): from 6 s (432 k-points, light settings) to 45 s (432 k-points, spin-polarised, light settings) on 4 vCPUs (AMD EPYC), summing to 2.0 min.", "r²SCAN single point, 3 runs (16 atoms, spin-polarised, light settings): from 15 s (6×6×6 k-mesh) to 25 s (216 k-points) on 16 vCPUs (AMD EPYC), summing to 55 s.", "r²SCAN relaxation (8 atoms, 432 k-points, 5 steps): 12 s on 4 vCPUs (AMD EPYC).", "r²SCAN single point with band energies (8 atoms, 432 k-points, bands at 121 k-points): 18 s on 4 vCPUs (AMD EPYC).", "Together these used 25 vCPU-minutes."]}}